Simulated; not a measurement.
{"formula": "CrOCl", "space_group": "Pmmn", "property": "relaxed structure and ground state", "method": {"name": "PBE", "program": "VASP 6.6.1", "in_general": "The crystal is relaxed with density functional theory in VASP, a plane-wave PAW code, using PBE, a GGA functional, with spin. DFT starts from a learned potential's guess (PET-MAD or PET-OMat) where that lies near the starting structure, and from the starting structure too where the guess goes far. A few collinear magnetic orders are tried wherever a moment survives, and the relaxation keeps the starting symmetry unless such an order lowers it. All this is at 0 K, for perfectly ordered crystals, without zero-point energy, spin–orbit coupling, a Hubbard U or long-range dispersion forces. VASP gives the energies, forces and stresses, and our own optimiser moves the atoms and the cell, with the stress corrected for the finite cutoff."}, "caution": "Some of these results are doubtful; see the notes after them.", "structure": {"origin_choice": 2, "cell": {"a": 3.186, "b": 3.89, "c": 8.745}, "sites": [["Cr", "2a", 0.25, 0.25, 0.097], ["O", "2b", 0.25, 0.75, 0.0488], ["Cl", "2b", 0.25, 0.75, 0.7087]], "relaxed_in": "PBE", "starting_structure": "a calculated one from the Materials Project", "before_relaxation": {"space_group": "Pmmn", "origin_choice": 2, "cell": {"a": 3.19, "b": 3.867, "c": 7.952}, "sites": [["Cr", "2a", 0.25, 0.25, 0.106], ["O", "2b", 0.25, 0.75, 0.0522], ["Cl", "2b", 0.25, 0.75, 0.6814]]}}, "values": {"volume_Å3_per_atom": 18.07, "density_g_per_cm3": 3.17, "formation_energy_eV_per_atom": -1.601, "band_gap_eV": 1.24, "least_direct_gap_eV": 1.29, "magnetic_order": "antiferromagnetic", "net_spin_moment_μB_per_formula_unit": 0.0, "largest_atomic_spin_moment_μB": 2.37}, "notes_on_the_results": {"notes": ["Relaxed CrOCl: space group Pmmn, 6 atoms in the primitive cell, 18.07 Å³ per atom, 3.17 g/cm³", "Neighbours: Cr has 4 O (2 at 1.99 and 2 at 2.04 Å) and 2 Cl at 2.33 Å [CrO₄Cl₂ octahedron, angles 82 to 103°]. O has 4 Cr (2 at 1.99 and 2 at 2.04 Å). Cl has 2 Cr at 2.33 Å (86° apart). The shortest Cr–Cr distance is 3.03 Å.", "The strongest bonds, judged by their lengths, form layers, and the shortest contact between those is Cl–Cl at 4.43 Å.", "Formation energy: −1.601 eV per atom, from antiferromagnetic bcc Cr (space group Im-3m), O₂ molecules and Cl₂ molecules.", "Magnetism: antiferromagnetic, with no net moment. Spins are opposed in half of the Cr–Cr pairs at 3.03 Å and in all at 3.19 Å. The spins form alternating (102) layers, 2.6 Å apart. The pairs that O bridges at over 140° are Cr–O–Cr at 3.89 Å (156°), all parallel. The moments within atomic spheres, whose radii are about 0.4 of each atom's shortest bond and so grow with it, are Cr ±2.37 μB.", "This is the lowest state found from 15 collinear starts. On the structure relaxed from parallel spins, rougher runs with fewer k-points give the states these energies in meV per Cr, by the share of Cr–Cr pairs that are opposed: this order (half at 3.04 Å, none at 3.88 Å and half at 7.54 Å), −2.3; none at 3.04 Å, none at 3.88 Å and all at 7.54 Å, 0.0; parallel, 0; all at 3.04 Å, none at 3.88 Å and none at 7.54 Å, +4.5; half at 3.04 Å, all at 3.88 Å and half at 7.54 Å, +27. With each relaxed and with the full k-points, this state lies 5.8 meV per Cr below parallel spins. The list leaves out further states, from +4.5 up.", "By our own fit to the orders' energies, the couplings compete. So a non-collinear order, which this search leaves out, may be lower.", "This order shifts atoms by up to 0.02 Å, which is averaged out in the structure above.", "Band gap (PBE): 1.24 eV, indirect. The least direct gap is 1.29 eV. That is in the zone of the magnetic cell, which is twice as large as the crystal's primitive cell and folds its bands."], "on_the_method": {"caveats": ["By our own fit to the orders' energies, the couplings compete. So a non-collinear order, which this search leaves out, may be lower."]}}, "run_times": {"this_calculation": ["VASP, PBE single point, 19 runs: from 15 s (6 atoms, 80 k-points, light settings) to 95 s (12 atoms, 72 k-points, spin-polarised, light settings) on 16 vCPUs, summing to 15 min.", "VASP, PBE single point, 2 runs (24 atoms, 32 k-points, spin-polarised, light settings): 3.2 min each on 32 vCPUs (AMD EPYC).", "The learned potential PET-OMat, finite-difference Hessian to precondition DFT's relaxation, 8 runs: from 8 s (6 atoms) to 11 s (12 atoms) on 4 vCPUs (AMD EPYC), summing to 70 s.", "VASP, PBE relaxation, 8 runs (spin-polarised): from 2.1 min (6 atoms, 192 k-points, 3 steps) to 11 min (12 atoms, 45 k-points, 8 steps) on 16 vCPUs, summing to 35 min.", "VASP, PBE single point with band energies (12 atoms, 96 k-points, bands at 166 k-points, spin-polarised): 11 min on 16 vCPUs (AMD EPYC).", "Together these used 20 vCPU-hours."]}}